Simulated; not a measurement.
{"property": "cleavage", "host": "V2AlC", "host_structure": "MAX-phase", "plane": "(0 0 0 1)", "series": ["The cleavage of MAX-phase V2AlC", "The cleavage of MAX-phase crystals on (0 0 0 1)"], "definition": "The work of separation is the energy to part the crystal at a cut, per unit area, and so is the sum of the two new faces' energies. The rigid one moves the two sides apart with no atom relaxed, and the traction is its slope with the opening. The cut is the one with the lowest relaxed work that was found in the plane's own cell, and the lowest work also counts any wider cell that was searched. Griffith's toughness is the stress intensity at which a sharp mode-I crack on this plane releases the lowest work, by anisotropic elasticity in plane strain. It is given as a range over the directions of the crack's front. It leaves out lattice trapping and plastic flow, so a ductile metal's real toughness is far higher. The z axis is the plane's normal, so a slab's upper face is (0 0 0 1).", "method": "r²SCAN in VASP 6.6.1 (a patched build), on 16 atoms that are 26.2 Å thick, in a cell of 2.88 × 2.88 Å at 60°, with about 12.5 Å of vacuum once they're apart. The learned potential PET-MAD ranked 2 cuts of the plane's own cell, and searched the lowest for other forms, in 60 relaxations from shakes and bursts of heat. It searched 1 doubled cell and the 2×2 one likewise, for reconstructions and stepped cuts, in 323 more. r²SCAN then relaxed the starts that are listed, and every value and structure here is DFT's. No atom was added or removed, and a reconstruction of a longer period would be missed. Proposed forms in which a layer peels off were left out, since in a metastable crystal they begin another phase. So were clean faces on which the search's heat or hard shakes had put an atom on another element's site, or sunk one metal below another, which takes diffusion. The slab's middle, with 5 of its atoms, was held as in the crystal. The rest was relaxed on 64 k-points, and the energy is on 192 k-points, with Methfessel–Paxton smearing of 0.2 eV and, where its faces differ, a dipole correction. A relaxation had that only if the slab has a gap and its two vacuum levels differ by over 1 eV. The closed cell has the same points in the plane, and its cut was opened by lengthening its third vector. All values are from plane waves to 600 eV and the PAW datasets V_sv_GW, Al and C_GW_new. Stresses were corrected for the basis's Pulay stress. Moments, parallel on each face, were tried on any d elements among the atoms that lose bonds, and then also on any C or N that loses about three or more. A magnetic state is given if it's over 4 meV lower, so where moments are just setting in, a traction can be too high by a few per cent of the peak. PBEsol, RPBE and r²SCAN+rVV10 repeated the key energies, and the traction at r²SCAN's peak, as single points on its structures, strained to their own lattices, but for r²SCAN+rVV10, which is on r²SCAN's. The other functionals had the starting moments of r²SCAN's magnetic states, and tried no others. Bader's charges are from critic2. Neighbours are listed out to 2.45 Å, or to 1.22 times the nearest one's distance if that is more, and gaps are those on the k-mesh. There is no spin–orbit coupling, zero-point motion or temperature.", "known_errors": "The main method missed its check against published measurements, most of them taken from abstracts or at second hand: Griffith's toughness was off by 64% (1.3 MPa√m) at the median of 12 measured planes of metallic crystals, and too low in 9, as plastic flow adds to the real one, and the order was right in 60% of the pairs whose measurements differ by over 30%. The plane of lowest toughness was one that is seen to cleave most readily in 36 of 47 crystals. In a sample of planes, a finer k-mesh or a thicker slab moved the work by under 1%, but by 3% where a face reconstructs deeply. Single points in a second code, our DFT code, on the same structures gave most works within 2%, and all within about 4%. With dispersion a slab still attracts its images: twice the vacuum raised such functionals' works by up to 0.013 J/m², which is 3% of a layered crystal's. A harder search of the wider cells was then added wherever a wider form competes, except in metallic elements, but such a plane may have a still lower one. The traction is that of the cut of the lowest rigid work, and on the learned potential another cut's peak is over 10% lower in 4% of planes.", "doubts": ["Some of these results are doubtful; see the notes after them."], "rigid_work_of_separation_J_per_m2": {"r2SCAN": 5.04, "PBEsol": 5.13, "RPBE": 4.43, "r2SCAN+rVV10": 5.48}, "relaxed_work_of_separation_J_per_m2": {"r2SCAN": 5.0, "PBEsol": 5.04, "RPBE": 4.35, "r2SCAN+rVV10": 5.44}, "agreement_on_the_lowest_work": "The methods span 1.09 J/m², or 22% of their mean size.", "peak_traction_GPa": {"r2SCAN": 31.7, "PBEsol": 30.8, "RPBE": 27.6, "r2SCAN+rVV10": 32.6}, "agreement_on_the_traction": "The methods span 5 GPa, or 16% of their mean size.", "opening_at_the_peak_r2SCAN_ang": 0.69, "Griffith_toughness_r2SCAN_MPa_sqrt_m": [1.31, 1.31], "stiffness_along_the_normal_r2SCAN_GPa": 348, "cut": {"bonds_broken_in_the_cell": "3 V–Al of 2.72 Å", "outermost_atoms": "1 V on the upper face and 1 Al on the lower", "gap_between_its_atomic_planes_ang": 2.15, "bonds_broken_per_nm2": 41.6, "rigid_work_per_broken_bond_r2SCAN_eV": 0.75}, "perfect_crystal_r2SCAN": {"space_group": "P6_3/mmc (194)", "conventional_cell_to_which_the_indices_refer": {"a_ang": 2.885, "c_ang": 13.115, "gamma": 120.0}, "atoms": [{"element": "Al", "neighbours_ang": "6 V at 2.723, 6 Al at 2.885", "bader_charge_e": -0.26}, {"element": "V", "neighbours_ang": "3 C at 2.010", "bader_charge_e": 1.0}, {"element": "C", "neighbours_ang": "6 V at 2.010", "bader_charge_e": -1.74}]}, "rigid_opening_r2SCAN": {"columns": ["opening_ang", "energy_J_per_m2", "traction_GPa", "largest_moment_muB"], "rows": ["0 | 0.0 | -0.11 | –", "0.15 | 0.118 | 14.8 | –", "0.3 | 0.416 | 24.1 | –", "0.45 | 0.82 | 29.2 | –", "0.6 | 1.277 | 31.4 | –", "0.69 | 1.562 | 31.7 | –", "0.8 | 1.909 | 31.3 | –", "1.05 | 2.662 | 28.3 | –", "1.4 | 3.512 | 20.7 | 0.49", "1.9 | 4.322 | 12.0 | 0.51", "2.6 | 4.806 | 3.39 | 0.49", "3.6 | 4.974 | 0.79 | 0.47", "apart | 5.035 | – | 0.47"]}, "starts_on_the_coarser_mesh_r2SCAN": [{"start": "the rigid cut", "work_J_per_m2": 5.03}, {"start": "a trial of moments", "work_J_per_m2": 5.0, "ended": "as the one given"}, {"start": "a shake of the best", "work_J_per_m2": 5.0}], "relaxed_slab_r2SCAN": {"work_function_eV": {"upper_face": 4.77, "lower_face": 4.19}, "moment_muB_per_cell": 0.57, "outermost_atoms_of_the_upper_face": [{"element": "V", "depth_ang": 0.0, "moved_outwards_ang": -0.04, "moved_sideways_ang": 0.0, "neighbours_ang": "3 C at 1.974", "bader_charge_e": 0.96, "moment_muB": 0.36}, {"element": "C", "depth_ang": 1.06, "moved_outwards_ang": 0.02, "moved_sideways_ang": 0.0, "neighbours_ang": "3 V at 1.974, 3 V at 2.024", "bader_charge_e": -1.82, "moment_muB": -0.03}, {"element": "V", "depth_ang": 2.21, "moved_outwards_ang": 0.0, "moved_sideways_ang": 0.0, "neighbours_ang": "3 C at 2.024", "bader_charge_e": 0.99, "moment_muB": 0.05}], "outermost_atoms_of_the_lower_face": [{"element": "Al", "depth_ang": 0.0, "moved_outwards_ang": 0.0, "moved_sideways_ang": 0.0, "neighbours_ang": "3 V at 2.722, 6 Al at 2.885", "bader_charge_e": -0.16, "moment_muB": 0.0}, {"element": "V", "depth_ang": 2.15, "moved_outwards_ang": 0.0, "moved_sideways_ang": 0.0, "neighbours_ang": "3 C at 2.007", "bader_charge_e": 1.02, "moment_muB": 0.0}], "structure": {"cell_ang": [[2.885, 0.0, 0.0], [1.442, 2.498, 0.0], [0.0, 0.0, 36.6]], "atoms_ang": ["Al -1.442 0.833 6.252", "V -1.442 -0.833 8.406", "C 0.000 0.000 9.527", "V -1.442 0.833 10.645", "Al -1.442 -0.833 12.803", "V -1.442 0.833 14.961", "C 0.000 0.000 16.086", "V -1.442 -0.833 17.211", "Al -1.442 0.833 19.365", "V -1.442 -0.833 21.519", "C 0.000 0.000 22.634", "V -1.442 0.833 23.749", "Al -1.442 -0.833 25.911", "V -1.442 0.833 28.073", "C 0.000 0.000 29.222", "V -1.442 -0.833 30.282"]}}, "notes_on_the_results": {"doubts": ["From either of two starts, a single point for PBEsol's value kept under half the moments of the state that it repeats, so it may be another magnetic state's.", "From either of two starts, a single point for RPBE's value kept under half the moments of the state that it repeats, so it may be another magnetic state's.", "r²SCAN gave the host's atoms at the faces moments of up to 0.47 μB, though the crystal isn't a magnet. It tends to overstate metals' magnetism."]}, "run_times": ["r²SCAN relaxation of the crystal, in VASP (8 atoms): 649 s on 32 vCPUs (AMD EPYC).", "a search of cuts and their faces on the learned potential PET-MAD (16 atoms): 161 s on 16 vCPUs (AMD EPYC).", "r²SCAN relaxation of a slab, in VASP, 2 runs (16 atoms): 1,046 to 1,053 s each on 16 vCPUs (AMD EPYC).", "r²SCAN relaxation of a slab, from a shake, in VASP (16 atoms): 1,972 s on 16 vCPUs (AMD EPYC).", "r²SCAN single point of the closed cell, in VASP (16 atoms): 263 s on 16 vCPUs (AMD EPYC).", "r²SCAN single point of a slab, in VASP, 2 runs (16 atoms): 1,501 to 1,581 s each on 16 vCPUs (AMD EPYC).", "r²SCAN single point of a partly opened cut, in VASP, 11 runs (16 atoms): 240 to 2,006 s each on 16 vCPUs (AMD EPYC, Intel Xeon).", "PBEsol relaxation of the crystal, in VASP (8 atoms): 144 s on 32 vCPUs (AMD EPYC).", "PBEsol single point of the closed cell, in VASP (16 atoms): 307 s on 16 vCPUs (Intel Xeon).", "PBEsol single point of a slab, in VASP, 4 runs (16 atoms): 1,002 to 5,271 s each on 16 vCPUs (AMD EPYC, Intel Xeon).", "PBEsol single point of a partly opened cut, in VASP (16 atoms): 114 s on 16 vCPUs (AMD EPYC).", "RPBE relaxation of the crystal, in VASP (8 atoms): 146 s on 32 vCPUs (AMD EPYC).", "RPBE single point of the closed cell, in VASP (16 atoms): 179 s on 16 vCPUs (AMD EPYC).", "RPBE single point of a slab, in VASP, 4 runs (16 atoms): 660 to 1,618 s each on 16 vCPUs (AMD EPYC, Intel Xeon).", "RPBE single point of a partly opened cut, in VASP (16 atoms): 124 s on 16 vCPUs (AMD EPYC).", "r²SCAN+rVV10 single point of the closed cell, in VASP (16 atoms): 199 s on 16 vCPUs (AMD EPYC).", "r²SCAN+rVV10 single point of a slab, in VASP, 2 runs (16 atoms): 1,387 to 1,834 s each on 16 vCPUs (AMD EPYC).", "r²SCAN+rVV10 single point of a partly opened cut, in VASP (16 atoms): 278 s on 16 vCPUs (AMD EPYC).", "a search of faces in a wider cell on the learned potential PET-MAD, 2 runs (32 to 64 atoms): 268 to 759 s each on 16 vCPUs (Intel Xeon).", "r²SCAN phonons and stiffness of the unstrained crystal, in VASP (32 atoms): 9,220 s on 32 vCPUs (AMD EPYC)."]}